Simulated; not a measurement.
{"formula": "Ca6AgZn5", "space_group": "Cmmm", "property": "relaxed structure and formation energy", "method": {"name": "r²SCAN", "program": "dft", "known_error": "On alloys and other crystals with few anions or none in our tests, it missed measured formation enthalpies by 0.05 eV per atom and volumes by 1.5% on average. Its competing phases and elements may have used any of our builds. Put on one zero, their energies agreed within 0.13 meV per atom in nine of ten, but about one magnetic run in fifty ended in another state."}, "notes": ["A learned potential took the relaxation's first steps, and DFT finished it. No distortion of lower symmetry was looked for, except any that an order of spins or orbitals brings, so the crystal may be unstable against one.", "The hull is built from a list of measured and predicted phases of these elements, in the same method. Most of those were relaxed by a learned potential and then loosely by DFT, which in a few left the potential's cell as it was.", "In our tests the cohesive energies of 22 transition metals missed by 0.4 eV per atom on average, and a compound carries its elements' errors in proportion.", "The states at the Fermi level are averaged over about 0.1 eV.", "A label such as Ca1 counts that element's sites, in the structure's order.", "The formation energy is relative to fcc Ca, fcc Ag and hcp Zn.", "Our list of phases has no other structure of this formula, so none was compared."], "values": {"formation_energy_eV_per_atom": -0.233, "energy_above_hull_meV_per_atom": 31, "cohesive_energy_eV_per_atom": 2.13, "band_gap_eV": 0.0, "states_at_fermi_level_per_eV_per_atom": 0.63, "unenhanced_sommerfeld_coefficient_mJ_per_K2_per_mol_of_atoms": 1.48, "density_g_per_cm3": 3.82, "volume_Å3_per_atom": 24.48, "magnetic_order": "none", "dimensions_of_bonding": 3, "is_polar": false, "nearest_neighbours_Å": {"Ca–Zn": 3.13, "Ca–Ag": 3.17}, "neighbours": {"Ca1": "6 Zn (2 at 3.16, 2 at 3.17 and 2 at 3.21 Å), 2 Ag at 3.17 Å and 6 Ca (1 at 3.65 and 5 at 3.66 Å)", "Ca2": "7 Zn (1 at 3.13, 2 at 3.16 and 4 at 3.17 Å), 1 Ag at 3.17 Å and 6 Ca (1 at 3.64 and 5 at 3.66 Å)", "Ag": "8 Ca at 3.17 Å [cube]", "Zn1": "8 Ca at 3.17 Å [cube]", "Zn2": "8 Ca (2 at 3.13, 4 at 3.17 and 2 at 3.21 Å)", "Zn3": "8 Ca (6 at 3.16 and 2 at 3.17 Å) [cube]"}, "shortest_distances_of_other_pairs_Å": {"Zn–Zn": 3.59, "Ag–Zn": 3.65}, "lowest_mixture_of_other_formulas": [{"formula": "CaZn", "space_group": "Pnma", "share_of_atoms": 0.611, "formation_energy_eV_per_atom": -0.252, "structure_is_by_analogy": true}, {"formula": "Ca5Ag3", "space_group": "I4/mcm", "share_of_atoms": 0.222, "formation_energy_eV_per_atom": -0.257, "structure_is_from": "the Materials Project"}, {"formula": "CaZn2", "space_group": "Imma", "share_of_atoms": 0.167, "formation_energy_eV_per_atom": -0.318, "structure_is_from": "the Materials Project"}], "energy_above_that_mixture_meV_per_atom": 31}, "structure": {"cell": {"a": 5.176, "b": 15.538, "c": 7.305}, "sites": [["Ca", "4k", 0, 0, 0.2503], ["Ca", "8n", 0, 0.3332, 0.2506], ["Ag", "2b", 0.5, 0, 0], ["Zn", "2c", 0.5, 0, 0.5], ["Zn", "4i", 0, 0.1701, 0], ["Zn", "4j", 0, 0.1663, 0.5]], "relaxed_in": "r²SCAN", "before_relaxation": {"source": "a calculated one from the Alexandria database", "space_group": "Cmmm", "cell": {"a": 5.263, "b": 15.734, "c": 7.256}, "sites": [["Ca", "4k", 0, 0, 0.2507], ["Ca", "8n", 0, 0.3328, 0.2509], ["Ag", "2b", 0.5, 0, 0], ["Zn", "2c", 0.5, 0, 0.5], ["Zn", "4i", 0, 0.1683, 0], ["Zn", "4j", 0, 0.1656, 0.5]]}}, "notes_on_the_results": {"notes": ["The relaxed crystal is itself among the listed phases, one from Alexandria.", "No lower state came from starting with parallel or opposed spins."]}, "run_times": {"relaxation_and_ground_state": ["The learned potential PET-MAD, first guess at the structure, which DFT may not use (12 atoms): 10 s on 4 vCPUs (AMD EPYC).", "r²SCAN single point, 2 runs (12 atoms): 13 s (144 k-points, light settings) and 26 s (48 k-points, spin-polarised) on 4 vCPUs (AMD EPYC).", "r²SCAN single point, 9 runs (12 atoms): from 9 s to 18 s (both of those: 144 k-points, spin-polarised, light settings) on 16 vCPUs (AMD EPYC), summing to 1.8 min.", "r²SCAN relaxation (12 atoms, 144 k-points, 4 steps): 13 s on 16 vCPUs (AMD EPYC).", "r²SCAN single point with band energies (12 atoms, 144 k-points, bands at 152 k-points): 23 s on 16 vCPUs (AMD EPYC).", "Together these used 41 vCPU-minutes."]}}